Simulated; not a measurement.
{"what": "Modifying a surface, as before an etch: OH replaced by Br, on hydroxylated rutile SnO₂(110), with 4.7 terminal OH and 4.7 bridging OH per nm²", "coverage": "1 exchange in the cell, which is 0.8 per nm², or 1/6 for each (1×1) cell of the unreconstructed face", "series": "The coverage changes, through 1, 3, 6, 9 and 12 in the cell.", "method": "Plane-wave PAW DFT in our DFT code, with a smooth cutoff centred on 570 eV, a Γ-centred 2×2 mesh, a dipole correction, and Gaussian smearing of 0.02 eV, extrapolated to zero. Slabs and gases were relaxed in r²SCAN+rVV10. RPBE, rev-vdW-DF2 and HSE06 are single points on the r²SCAN+rVV10 structures and lattice, and of those only rev-vdW-DF2 has dispersion. The cell keeps the untreated lattice, so a modified layer can be strained. Energies have no zero-point, thermal or spin–orbit terms, and none is a barrier. Each slab's energy had a search for lower electronic states, spin-polarised ones included (a lighter one in HSE06). Each gas is the lowest of a few shapes, in each functional's own lowest spin, which needn't be the measured ground state.", "starting_surface": "Sn₄₈H₂₄O₁₀₈, over 128.8 Å². The slab was cut from the bulk crystal, with 4 trilayers, of which the lowest 2 are held. Water was split on it, at places that were sought with the learned potential PET-MAD and ranked in r²SCAN+rVV10. Its back has the same ending, which is held too. Binding on this face changes with the number of layers. On the bare slab, split water is bound about 0.1 eV (6%) more weakly than with five or six.", "search": "Basin hopping with short anneals, on the learned potentials PET-MAD-XS and PET-MAD-S (1.6), which have no spin, tried 4,493 structures, with the added atoms on the surface, in its bonds and beneath it. The lowest structures with other added elements were also tried here, first on a learned potential. The surface's own atoms could move, but none was added or lost beyond the exchange, which fixes only the net composition. A structure didn't count if a molecule had come off (but for a hydride that hydrogen bonds hold), if two like added atoms had bonded, if one lay among the held atoms, or if it stood over 6 Å above the starting top. DFT calculated 14 of them and relaxed 12, with PET-MAD-S choosing the optimiser's steps. The lowest in this cell needn't be the real surface's form, nor one that it can reach.", "known_errors": "This surface's values haven't been checked against measurements. On elemental metals, r²SCAN+rVV10 overbound 14 measured adatoms by a mean 12% of their bonds (0.41 eV), and RPBE erred by 5%. Against nine measured enthalpies of reactions among main-group gases, the bare electronic energies were off by a mean 2% (0.16 eV) in r²SCAN+rVV10, 8% in RPBE, 5% in rev-vdW-DF2 and 2% in HSE06. Against four of tungsten's fluorides, which also lack spin–orbit coupling, r²SCAN+rVV10 overbound by a mean 7% (0.9 eV). Removal energies haven't been checked against measurements, and aren't etch rates. They can jump by several eV between coverages, with how well the hole heals. Of about 1,600 whose remaining atoms another calculation also reached, a fifth were over 10% lower with the rest in its lowest known form. RPBE's removal energies can be far below the others'. In one test each on Si, TiN and HfO₂, relaxing the slabs in RPBE at its own volume raised them by 1, 5 and 19% (up to 0.65 eV), which closed under a fifth of that difference. A second search, twice as hard and from another seed, ended over 0.05 eV a cell above or below the first in 3 of 78 plain overlayers, and in 33 of 76 rebuilt layers. Those 33 differed by a median 3% of the mean reaction energy (0.04 eV), and four by over 10%. On the same structures and one k-point, VASP differed from our DFT code by a mean 0.7% in both 173 reaction energies (0.01 eV) and 100 removal energies (0.03 eV).", "lowest_structure_in_r²SCAN+rVV10": "The added atoms lie on the surface, and break none of its back bonds.", "reaction_energies_eV (negative is downhill)": [{"reaction": "OH(surface) + HBr(g) → Br(surface) + H₂O(g)", "mean_from_the_starting_surface": {"r²SCAN+rVV10": -0.5, "RPBE": -0.36, "rev-vdW-DF2": -0.46, "HSE06": -0.48}, "methods_on_its_sign": "they agree"}, {"reaction": "OH(surface) + 1/2 Br₂(g) → Br(surface) + 1/2 O₂(g) + 1/2 H₂(g)", "mean_from_the_starting_surface": {"r²SCAN+rVV10": 1.46, "RPBE": 1.52, "rev-vdW-DF2": 1.52, "HSE06": 1.59}, "methods_on_its_sign": "they agree"}], "the_modified_layer": {"about": "All in r²SCAN+rVV10, as means over each group. For the surface's own atoms, two numbers are the values before and after the modification. Bonds are judged by distance. A back bond joins two of the starting surface's atoms, other than H and terminal groups, and counts as broken once it's 25% longer or another atom has gone into it. ICOHP (more negative for a stronger covalent bond, and not a bond energy) and the bond order ICOBI come from our DFT code's own, still provisional projection, and compare only between bonds of the same elements. Bader's charges are left out where their basins are in doubt. Löwdin's depend on the projection, and show only trends.", "added_atoms": [{"atoms": "1 Br, bonded to 1 Sn", "height_over_those_Å": 2.57, "Bader_charge_e": -0.55, "Löwdin_charge_e": -0.31, "Br–Sn": {"length_Å": 2.587, "ICOHP_eV": -4.28, "ICOBI": 0.63}}], "lowest_and_highest_added_atom_over_the_starting_top_Å": [0.2, 0.2], "mean_distance_to_the_nearest_like_added_atom_Å": {"Br": 11.71}, "the_surface's_atoms": [{"atoms": "1 Sn, bonded to 1 Br of the added atoms", "rise_Å": 0.02, "Bader_charge_e": [2.6, 2.48], "change_of_Löwdin_charge_e": -0.14, "back_bonds_an_atom": {"before": 5.0, "kept": 5.0}, "kept_back_bonds": {"to": "O", "length_Å": [2.078, 2.073], "ICOHP_eV": [-4.54, -4.53], "ICOBI": [0.476, 0.484]}}], "broken_back_bonds_in_the_cell": 0}, "levels_eV": {"about": "The edges are the highest filled and lowest empty levels on the mesh, from the vacuum over the top face. The whole slab's are often states of its untreated back, so the upper half's take only levels with a third or more of their weight above about the starting slab's middle, and can jump by 1 eV or more as a level crosses that share. They are a thin slab's, which may be surface states, and aren't the bulk's ionisation energy or electron affinity.", "edges": {"r²SCAN+rVV10": {"before": {"whole_slab": [-7.49, -5.21], "upper_half": [-7.49, -5.21]}, "after": {"whole_slab": [-7.34, -5.39], "upper_half": [-7.34, -5.39]}}, "HSE06": {"before": {"whole_slab": [-8.39, -5.0], "upper_half": [-8.39, -5.0]}, "after": {"whole_slab": [-7.96, -5.18], "upper_half": [-7.96, -5.18]}}}, "rise_of_the_vacuum_level_over_the_held_atoms'_potential": {"r²SCAN+rVV10": 0.18, "RPBE": 0.17, "rev-vdW-DF2": 0.16, "HSE06": 0.18}}, "other_structures": {"others_that_r²SCAN+rVV10_relaxed_to_within_0.01_to_0.2_eV_a_cell": 6}, "structure": {"about": "Relaxed in r²SCAN+rVV10, in Cartesian Å, and without its 126 deepest atoms.", "cell": [[11.709, 0.0, 0.0], [4.018, 10.997, 0.0], [0.0, 0.0, 34.0]], "added": ["Br 12.27 4.89 17.10"], "others": ["H 2.66 6.34 16.97", "H 7.75 9.94 16.91", "H 6.36 0.78 16.90", "H 5.06 8.12 16.86", "H 8.74 2.56 16.81", "O 8.27 10.62 16.45", "O 3.12 7.02 16.45", "O 9.34 3.24 16.45", "O 5.62 8.79 16.45", "O 6.87 1.47 16.45", "H 10.92 6.71 16.41", "H 13.72 8.34 16.21", "H 3.22 1.00 16.21", "H 5.84 2.83 16.21", "H 8.45 4.62 16.20", "H 4.62 10.15 16.20", "O 10.48 7.34 15.81", "O 13.18 9.07 15.80", "O 7.93 5.39 15.79", "O 5.31 3.57 15.79", "O 4.09 10.90 15.79", "O 2.69 1.74 15.79", "O 7.97 8.13 14.65", "O 10.60 9.97 14.65", "O 9.20 0.79 14.64", "O 5.36 6.30 14.63", "O 2.75 4.47 14.63", "O 11.81 2.62 14.63", "Sn 12.38 4.62 14.53", "Sn 9.74 2.81 14.53", "Sn 3.29 6.48 14.51", "Sn 8.52 10.14 14.51", "Sn 5.90 8.31 14.50", "Sn 7.12 0.98 14.50", "Sn 9.14 6.46 14.45", "Sn 11.77 8.30 14.44", "Sn 1.28 0.95 14.44", "Sn 14.39 10.12 14.43", "Sn 6.53 4.62 14.43", "Sn 3.91 2.79 14.43", "O 10.34 4.80 14.36", "O 12.92 6.60 14.34", "O 6.47 10.28 14.26", "O 5.06 1.11 14.26", "O 3.84 8.45 14.24", "O 7.67 2.95 14.22", "O 10.39 7.46 13.17", "O 13.01 9.29 13.16", "O 2.52 1.98 13.16", "O 7.78 5.63 13.16", "O 11.61 0.14 13.15", "O 5.14 3.81 13.15"]}, "run_times": ["r²SCAN+rVV10 relaxation of the starting surface in our DFT code, with other functionals' single points (180 atoms): 3,320 s on 16 vCPUs (Intel Xeon).", "r²SCAN+rVV10 relaxations of a gas in our DFT code, with other functionals' single points, 5 runs (2 to 3 atoms): 29 to 800 s each on 8 vCPUs (AMD EPYC).", "r²SCAN+rVV10 relaxations with the treatment undone, in our DFT code (180 atoms): 460 s on 16 vCPUs (Intel Xeon).", "HSE06 single points in our DFT code, from r²SCAN+rVV10's states (180 atoms): 2,795 s on 32 vCPUs (AMD EPYC 9755).", "basin hopping on the learned potentials PET-MAD-XS and PET-MAD-S (1.6), 2 runs (179 atoms): 2,816 to 5,078 s each on 16 vCPUs (AMD EPYC, Intel Xeon).", "r²SCAN+rVV10 relaxations of a coverage's candidates in our DFT code, with other functionals' single points (179 atoms): 6,019 s on 16 vCPUs (Intel Xeon).", "relaxations with a learned potential, and not DFT (179 atoms): 2 s on one shared H100.", "a look for atoms to remove, on the learned potential PET-MAD-S (1.6): 1 s on 16 vCPUs (AMD EPYC).", "HSE06 single points in our DFT code, from r²SCAN+rVV10's states (179 atoms): 65 s on one H100."]}